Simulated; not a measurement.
{"formula": "AgNiRuF6", "space_group": "P-31c", "property": "band gap", "method": {"name": "HSE06, without phonons or spin–orbit coupling", "program": "dft", "known_error": "In our tests on 44 magnetic insulators of 3d metals, HSE06 missed the measured gap, mostly an edge of absorption, by 0.7 eV on average, and was usually too wide."}, "notes": ["Excitations within a partly filled d shell can absorb light far below this gap.", "An atomic sphere holds only a third to three quarters of a 4d or 5d ion's spin.", "The remaining notes are on the crystal's structure and ground state.", "r²SCAN+U can choose the wrong magnetic order, or give one to a crystal that really has none."], "caution": "The crystal's structure or ground state is in some doubt; see the notes after the results.", "values": {"band_gap_eV": 2.66, "gap_type": "direct", "valence_top_at": "Γ", "conduction_bottom_at": "Γ", "least_direct_gap_eV": 2.66, "sizes_of_the_largest_moments_within_atomic_spheres_μB": {"Ni": 1.76, "Ru": 0.67}}, "structure": {"cell": {"a": 5.315, "c": 10.381}, "sites": [["Ag", "2b", 0, 0, 0], ["Ni", "2c", "1/3", "2/3", 0.25], ["Ru", "2d", "2/3", "1/3", 0.25], ["F", "12i", 0.0012, 0.3558, 0.6485]], "relaxed_in": "r²SCAN+U (U = 2.4 eV on Ni)", "starting_structure": "a calculated one from the Alexandria database"}, "ground_state": {"method": "r²SCAN+U", "program": "dft", "energy_above_hull_meV_per_atom": 56, "band_gap_eV": 0.8, "magnetic_order": "ferromagnetic", "kind_of_order_is_decided_in_this_method": false}, "notes_on_the_results": {"notes": ["Both edges belong to the minority spin.", "The remaining notes are on the crystal's structure and ground state.", "The magnetic order is undecided, since the lowest states are too close to rank with confidence.", "The gap depends on the order: in r²SCAN+U and on the same k-points, another state, with opposed spins and no net moment, has a gap that is 0.06 eV wider.", "The ground state leaves out spin–orbit coupling, which is strong on Ru, and can change or remove the moments, and with them the order and any gap."]}, "run_times": {"this_property": ["HSE06 single point (18 atoms, 32 k-points, spin-polarised): 36 s on 16 vCPUs (AMD EPYC)."]}}